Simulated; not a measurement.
{"film": "amorphous In–Ga–Zn oxide (In:Ga:Zn = 2:1:1)", "defect": "an oxygen vacancy", "method": "Plane-wave PAW DFT in VASP 6.6.1, with the potentials In_d, Ga_d_GW, Zn, O and H, at 450 eV, in a periodic amorphous cell of about 72 metal atoms, made self-consistent at the one k-point (¼, ¼, ¼). Each run begins with a rough one in PBEsol, which in a charged cell gives a BRMIX warning, as it starts from neutral atoms. Every run is a single point at a structure that r²SCAN relaxed in our DFT code, in a cell that a learned potential had quenched. A defect's structure is a minimum from a search about one site. It needn't be the lowest there, nor its charge the stable one. The cell has one defect for about 100 O, and a uniform background cancels any charge. Its O are matched to the perfect film's by the least movement, which also names any vacant site, and a distance from the defect is from the nearest of that site and its H. r²SCAN and LAK are meta-GGAs, and HSE06 is a screened hybrid. A quadrupole coupling, as NMR sees it, is C_Q = eQV_zz/h, where V_zz is the largest principal value in size of the electric field gradient at the nucleus, with the atoms at rest and no spin. η is that tensor's asymmetry, from 0 to 1, and near 1 the sign of C_Q means little. Q is 2.85783 for ²H, −25.58 for ¹⁷O, 772 for ¹¹⁵In, 107 for ⁷¹Ga and 122 for ⁶⁷Zn, in mb (Pyykkö, Mol. Phys. 116, 1328, 2018), the last good to 8%. The cores are frozen, so their polarisation is left out. The atoms described are any H, any hydroxyl's O, the nearest metal to any H on metal and, where electrons are trapped, the nearby metal or pair of metals whose spheres gain most s electrons in r²SCAN. Beside an H, those must also match the metals that hold the electrons in our DFT code. If that leaves no O or no metal, the most changed one is added, which is that within 4 Å whose 1s level the defect moves most, up or down. In, Ga and Zn count as bonded to O within 2.65, 2.35 and 2.5 Å, and to H within 2.45, 2.2 and 2.25, and H to O within 1.3.", "film's_making": "The film is modelled by 8 cubic, periodic and stoichiometric cells of 171 atoms, with no surface and no hydrogen of their own. A learned potential cooled each from a melt, at 10 K/ps from 1,900 to 700 K, at no pressure. r²SCAN relaxed the cells to zero pressure, though a cube keeps a shear stress of about 1 GPa, and aged them: it put a vacancy (neutral, and +2) or a proton at each O, or a hydride beside each metal atom, relaxed, undid that and relaxed again, and kept any form that was over 0.04 eV lower with no O–O or metal–metal bond. A wider search can still find lower ones. A sputtered or ALD film isn't made so, and its structure may differ.", "known_errors": "Against PySCF's r²SCAN with all electrons in 11 small molecules, the gradients at In, Ga and Zn were on average 10 to 12% too small with the usual potentials, and 2 to 4% with semicore ones, which free the next s and p shells. With either they were about 4% too small at O, and 3% too large at H. In four cells of amorphous InGaZnO₄, semicore potentials raised In's by 10%, Ga's by 9% and Zn's by 4%. No value here is corrected for that. In five defects' cells with the usual potentials, a cutoff of 600 eV or four k-points moved an element's in r²SCAN by under 1% on average. No larger cell was tried, and no second code has repeated a film.", "lab_check": "Against seven measured couplings of Zn, Ga and O in crystalline oxides and hydroxides, r²SCAN's median miss was 20%, which misses our bar of 15%, LAK's 20% and HSE06's 18%. r²SCAN's were 20 to 26% too small at three Ga, 43% at the one Zn, and up to 17% too large at three O. With semicore potentials, which we tried afterwards, its median miss was 18%. We found none at In or H, or in a film.", "series": "Quadrupole couplings: oxygen vacancies in amorphous In–Ga–Zn oxide (In:Ga:Zn = 2:1:1)", "cell": {"name": "cell 1, site 85", "atoms_with_no_defect": "In36 Ga18 Zn18 O99", "side_Å": 13.07, "film's_density_g/cm³": 6.1}, "charge": "+2", "metals_about_the_vacant_site_in_the_perfect_film": "In4", "atoms_within_4_Å_of_the_defect_or_described_below,_by_their_numbers_in_this_cell,_xyz_in_Å": "the vacant site: 0.00 0.00 0.00; In 27: 1.54 -1.29 0.72; O 116: -1.98 0.09 -1.01; O 85: 1.89 -0.78 -1.34; In 24: -1.87 -1.69 0.14; In 15: -1.87 1.84 0.08; In 19: 0.80 1.04 -2.31; O 72: -0.12 -2.58 0.85; O 113: -0.39 2.37 -1.33; O 121: -0.65 2.11 1.72; O 139: -1.90 -0.68 2.01; O 92: 3.13 0.18 0.73; O 96: 1.24 -0.93 2.89; O 86: 0.13 -0.48 -3.47; Zn 71: -0.65 -1.18 3.38; Ga 50: 3.65 0.51 -1.06; O 108: 2.69 1.89 -1.99; Ga 52: -1.84 1.68 3.07; O 114: -2.20 -3.04 -1.35", "nuclei": [{"nucleus": "¹⁷O of atom 85", "is": "the most changed O within 4 Å", "neighbours_(and_how_many_O_each_metal_has)": "In at 2.13 Å (5 O), In at 2.16 Å (5 O), Ga at 2.20 Å (5 O), In at 2.33 Å (5 O)", "from_the_defect_Å": 2.44, "in_the_perfect_film": "In at 2.05 Å (5 O), Ga at 2.07 Å (5 O), In at 2.24 Å (6 O), In at 2.31 Å (5 O)", "moved_from_there_Å": 0.41, "in_the_perfect_film_in_r²SCAN": {"C_Q_MHz": -2.65, "η": 0.85}, "C_Q_MHz": {"r²SCAN": 3.69, "LAK": 3.53, "HSE06": 3.86}, "η": {"r²SCAN": 0.69, "LAK": 0.66, "HSE06": 0.71}}, {"nucleus": "¹¹⁵In of atom 27", "is": "the most changed metal within 4 Å", "neighbours": "O at 2.10, 2.11, 2.16, 2.17 and 2.22 Å; nearest metal In at 3.15 Å", "from_the_defect_Å": 2.14, "in_the_perfect_film": "O at 2.08, 2.14, 2.20, 2.23, 2.24 and 2.24 Å; nearest metal In at 3.16 Å", "moved_from_there_Å": 0.1, "in_the_perfect_film_in_r²SCAN": {"C_Q_MHz": 204, "η": 0.88}, "C_Q_MHz": {"r²SCAN": 219, "LAK": 216, "HSE06": 234}, "η": {"r²SCAN": 0.86, "LAK": 0.85, "HSE06": 0.85}}], "other_atoms_within_4_Å": {"columns": "the atom (and its neighbours), its distance from the defect in Å, C_Q in MHz in the perfect film in r²SCAN, the same here in r²SCAN, LAK and HSE06, and η here in r²SCAN", "rows": ["O 116 (In2Zn, was In3Zn) 2.22 -3.45 -2.67 2.53 -2.86 0.97", "In 24 (5 O, was 6 O) 2.52 207 323 319 339 0.30", "In 15 (5 O) 2.62 -314 -196 -194 -209 0.06", "In 19 (5 O) 2.66 -118 333 329 350 0.87", "O 72 (In3) 2.72 -3.93 5.85 5.43 6.13 0.83", "O 113 (In3) 2.75 5.08 5.58 5.08 5.93 0.46", "O 121 (InGaZn) 2.80 5.41 3.69 3.35 3.96 0.21", "O 139 (In2Zn, was In2GaZn) 2.85 2.37 3.15 2.90 3.33 0.25", "O 92 (In2Ga) 3.22 4.10 4.55 4.19 4.82 0.17", "O 96 (In2Zn2) 3.28 -1.94 2.37 2.18 2.56 0.41", "O 86 (In2Ga) 3.51 4.16 3.69 3.36 3.86 0.39", "Zn 71 (4 O) 3.64 22.9 22.4 23.0 23.0 0.18", "Ga 50 (5 O) 3.84 13.4 -13.0 -13.1 -13.5 0.51", "O 108 (In2GaZn) 3.84 2.18 2.48 2.28 2.67 0.35", "Ga 52 (4 O, was 5 O) 3.95 -18.2 22.0 22.3 22.7 0.56", "O 114 (In2Ga) 3.99 5.07 4.86 4.37 5.14 0.17"]}, "run_times": ["r²SCAN ground state, with core levels and field gradients, in VASP, 2 runs (170 to 171 atoms): 657 to 736 s each on 16 vCPUs (AMD EPYC).", "LAK ground state, with core levels and field gradients, in VASP (170 atoms): 1,037 s on 16 vCPUs (Intel Xeon).", "HSE06 ground state, with core levels and field gradients, in VASP (170 atoms): 4,410 s on 16 vCPUs (AMD EPYC)."]}